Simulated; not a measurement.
{"material": "amorphous SiO₂/largely crystalline HfO₂ with an oxide layer of 50% Al and 50% Ce, at 10.9×10¹⁴ cations/cm²", "family": "thinner and thicker dipole layers between amorphous silica and largely crystalline hafnia", "design": {"dopant": "Al", "codopant": "Ce", "share": 50, "cations": 12}, "added_cations_1e14_per_cm2": {"Al": 5.44, "Ce": 5.44}, "method": "Learned potentials made this structure. NEP89 quenched the two films, and PET-MAD relaxed them, and then, with every mass set to 25 u, melted the middle of the stack at 5000 K, held it at 3200 K for 4.5 ps, cooled it to 1400 K in 9 ps and then to 100 K, and relaxed it. r²SCAN at 500 eV (PAW, Γ point, dipole correction) then relaxed it for up to 12 steps, towards 0.12 eV/Å. Atoms tagged 0 stayed where the potentials put them, and those tagged 2 moved as one body. The undoped stacks' and crystalline oxides' values were calculated beforehand in the DFT code, with the same PAW files. A threshold shift is the vacuum step of a blank, which is the same stack with a layer of HfO₂, less this stack's. The blank's layer has as many cations as this one. What HSE06 adds to the blank is taken from a blank with eight. No cell was tested for whether bonds still join the silica to the hafnia.", "check_against_measurements": "At this dose the method failed its check. With La, Al and Y, mean shifts from the blank were 0.37 V off, where predicting no shift gives 0.29, though the three came out in the measured order. From the stack with no layer, which wasn't the check's zero, they were 0.20 V off. The measured values were interpolated or scaled from other doses, and the other elements and quantities are unchecked at this one. Measured with Al alone, in other stacks: +40 mV for each 10¹⁴/cm² (Suarez-Segovia et al., IEEE Electron Device Letters), and +0.12 V for 0.56 nm of its oxide (Zheng et al., IEEE Transactions on Electron Devices, 2022). No measured shift was compared for Ce.", "limits": "There is no silicon channel, gate metal or fixed charge, and the layer was put at the interface by hand. The potentials have no explicit long-range electrostatics. PET-MAD's energies favour large dipoles more than r²SCAN's do, so it probably exaggerates differences between layers. The slab's free faces can set its gap. The melt's height is fixed by an assumed volume for each oxide, which the added thickness mostly repeats.", "note": "This is one small glass. Its step scatters from glass to glass by 0.6 to 1.2 V, depending on the layer, so only the mean of many is a prediction. A state's shares are as the DFT code divides it among the atoms, and another division would give other shares.", "zero_of_the_shifts": "The blank only adds HfO₂ to HfO₂, which should shift nothing, yet its vacuum step lies 0.41 ± 0.05 V from that of the stack with no layer, for an unknown cause. So the zero of these shifts is unsure by about that much, and those from the blank were mostly more negative than the measured ones.", "threshold_shift_of_all_cells_V": {"mean": -0.475, "standard_error": 0.065, "cells": 122, "mean_from_the_stack_with_no_layer": -0.058}, "r2SCAN": {"vacuum_step_hafnia_less_silica_eV": -2.084, "slab_gap_eV": 1.436, "highest_filled_state_shares": {"O": 0.92, "Si": 0.02, "Hf": 0.01, "Ce": 0.04, "Al": 0.01}, "lowest_empty_state_shares": {"O": 0.03, "Si": 0.0, "Hf": 0.0, "Ce": 0.96, "Al": 0.0}, "threshold_shift_V": 0.614, "largest_force_left_eV_per_angstrom": 0.057, "dopants": {"Al": {"effective_coordination_number": 4.16, "oxygen_bond_angstrom": 1.79, "share_of_its_oxygens_on_Si": 0.41, "share_of_its_oxygens_on_Hf": 0.32}, "Ce": {"effective_coordination_number": 4.83, "oxygen_bond_angstrom": 2.232, "share_of_its_oxygens_on_Si": 0.3, "share_of_its_oxygens_on_Hf": 0.37}}, "Si_O_Si_bridges": 39, "oxygens_on_one_Si": 18, "O_O_bonds": 0}, "structure_from_the_learned_potentials": {"cell_angstrom": [10.5, 10.5, 30.0], "elements": "O O O O O Si Si O Si Si Si O Si Si O O O Si O Si Si O O Si Si Si O O O O O Si O O O O O O O O Si O O O Si O O O O O O O O Si O O O Si Si O Si Si Si O Si O Si O O O O O Hf O O O Hf O Hf O O O O O O O Hf O O O Hf Hf O O O O Hf O O O O O O Hf Hf O Hf O Hf O O Hf O O Hf Hf O O Hf O Hf O Hf O Hf O Hf O O Hf O Hf O O Hf O O O O O O O Hf Hf O O Ce Al O O Ce O Ce Al Ce Al O O O O O Ce Al O O O O O Al O O Ce O O O O Al", "tags": "101011000000111100101101001100010011001110100001010111001011010010110110211222221212112212212221212111111112222111222112211211122212121221211211111111111111111111111111111111111", "positions_angstrom": [[2.399, 5.74, 9.844], [6.463, 9.793, 5.108], [9.746, 10.167, 9.885], [7.145, 3.904, 5.489], [8.019, 5.689, 12.134], [9.277, 0.834, 8.864], [5.062, 9.721, 5.946], [4.737, 3.018, 6.032], [2.286, 0.317, 6.025], [1.471, 7.931, 7.294], [6.609, 5.971, 8.381], [3.157, 4.156, 7.762], [3.344, 1.876, 17.158], [8.964, 4.394, 11.668], [3.223, 8.265, 10.717], [4.151, 4.386, 14.214], [5.326, 6.929, 8.007], [5.747, 4.28, 6.224], [8.254, 3.001, 11.975], [3.699, 2.698, 7.222], [1.992, 7.291, 10.203], [9.377, 0.208, 16.468], [3.79, 0.089, 5.39], [5.516, 3.986, 13.497], [8.681, 3.822, 6.057], [6.807, 9.943, 8.375], [1.336, 8.006, 8.906], [1.908, 9.941, 12.243], [4.597, 8.189, 5.836], [6.177, 4.528, 7.774], [0.676, 4.201, 8.4], [3.771, 1.876, 9.87], [8.748, 3.639, 7.676], [8.982, 10.395, 5.169], [10.399, 4.585, 12.35], [6.66, 5.949, 9.956], [1.889, 9.407, 6.737], [8.011, 6.479, 7.66], [9.814, 2.198, 9.564], [7.65, 0.831, 8.683], [2.18, 4.327, 9.05], [4.516, 2.015, 8.44], [4.988, 2.012, 10.918], [9.978, 0.842, 7.385], [9.97, 1.032, 5.769], [5.452, 10.163, 7.485], [8.366, 7.775, 5.346], [2.628, 3.058, 10.003], [2.732, 6.909, 7.042], [0.824, 7.278, 11.348], [0.962, 0.732, 5.161], [4.602, 10.246, 12.148], [3.109, 0.406, 10.102], [3.21, 9.805, 11.316], [9.45, 2.54, 5.41], [2.49, 1.681, 6.899], [5.133, 6.217, 16.845], [7.912, 9.303, 5.687], [5.087, 7.654, 15.996], [6.826, 0.472, 18.574], [9.066, 6.73, 6.401], [6.51, 6.023, 11.543], [4.341, 6.862, 6.697], [4.889, 5.607, 5.792], [5.474, 1.179, 12.201], [9.337, 5.275, 5.719], [9.731, 3.679, 8.937], [6.591, 9.267, 9.826], [0.046, 7.358, 6.731], [3.48, 7.015, 18.816], [9.14, 4.648, 10.066], [7.828, 9.237, 7.321], [9.532, 9.373, 23.352], [9.279, 6.008, 21.237], [0.062, 3.886, 19.91], [0.144, 0.623, 23.073], [6.863, 7.622, 24.443], [5.712, 2.373, 24.882], [4.272, 2.371, 23.363], [2.904, 9.364, 24.825], [10.48, 2.417, 17.88], [0.46, 5.873, 24.888], [1.888, 6.185, 13.742], [5.712, 5.876, 24.882], [1.684, 0.402, 19.348], [6.834, 2.73, 20.115], [6.864, 4.123, 24.448], [2.902, 5.868, 24.836], [6.852, 7.336, 18.623], [0.145, 4.121, 23.076], [9.529, 2.373, 23.355], [0.075, 7.665, 20.649], [2.867, 0.621, 22.877], [5.392, 4.121, 23.067], [2.903, 2.363, 24.841], [9.621, 9.2, 21.371], [9.53, 5.873, 23.351], [4.368, 2.405, 21.282], [0.46, 2.37, 24.892], [7.883, 5.737, 16.068], [5.264, 4.238, 18.484], [8.488, 2.34, 14.699], [4.205, 8.796, 16.714], [6.856, 5.484, 17.763], [3.207, 7.518, 20.681], [9.883, 4.116, 16.071], [6.015, 2.168, 17.974], [5.394, 7.619, 23.057], [4.275, 5.869, 23.362], [2.87, 7.609, 22.877], [8.151, 2.377, 24.82], [7.594, 7.456, 20.516], [2.213, 0.838, 16.612], [6.934, 9.286, 20.771], [1.612, 7.618, 24.462], [1.61, 4.118, 24.468], [8.12, 4.123, 22.863], [9.9, 6.847, 13.871], [3.274, 5.25, 17.768], [8.12, 0.627, 22.863], [6.861, 0.624, 24.446], [6.816, 5.412, 20.501], [0.154, 1.634, 19.696], [8.151, 9.374, 24.813], [1.706, 4.232, 21.03], [9.175, 2.222, 21.18], [7.687, 0.611, 20.51], [2.867, 4.111, 22.884], [0.461, 9.371, 24.889], [4.277, 9.369, 23.354], [1.112, 8.375, 16.618], [1.612, 0.619, 24.464], [9.181, 7.782, 19.242], [0.148, 7.624, 23.068], [8.484, 4.142, 20.568], [5.712, 9.373, 24.876], [8.152, 5.877, 24.815], [1.012, 5.458, 17.848], [8.122, 7.621, 22.861], [9.226, 0.278, 19.371], [4.358, 5.898, 21.312], [5.39, 0.623, 23.061], [5.108, 4.163, 20.507], [3.154, 0.862, 20.632], [2.795, 3.38, 17.133], [1.549, 6.231, 21.118], [10.393, 1.65, 15.712], [8.065, 3.923, 15.496], [5.533, 2.324, 13.342], [5.528, 4.854, 12.078], [2.463, 9.268, 17.745], [8.388, 8.762, 12.432], [8.172, 9.109, 17.528], [8.319, 1.663, 13.06], [0.53, 6.448, 15.878], [0.556, 6.142, 12.684], [4.663, 7.21, 14.505], [3.887, 9.451, 21.116], [8.644, 4.755, 18.64], [1.632, 8.486, 19.836], [1.617, 2.172, 21.119], [10.307, 9.613, 11.875], [10.242, 4.202, 17.938], [9.807, 0.711, 13.179], [3.946, 1.478, 18.738], [6.978, 0.493, 12.27], [6.594, 8.319, 15.852], [6.203, 7.525, 12.068], [6.873, 9.123, 11.554], [7.185, 3.381, 16.958], [2.697, 6.074, 16.054], [7.841, 7.192, 14.317], [4.81, 1.795, 16.46], [9.119, 7.989, 16.095], [6.859, 4.438, 14.263], [3.122, 4.289, 19.734], [3.446, 5.938, 14.44]]}, "structure_after_r2SCAN": {"cell_angstrom": [10.5, 10.5, 30.0], "elements": "O O O O O Si Si O Si Si Si O Si Si O O O Si O Si Si O O Si Si Si O O O O O Si O O O O O O O O Si O O O Si O O O O O O O O Si O O O Si Si O Si Si Si O Si O Si O O O O O Hf O O O Hf O Hf O O O O O O O Hf O O O Hf Hf O O O O Hf O O O O O O Hf Hf O Hf O Hf O O Hf O O Hf Hf O O Hf O Hf O Hf O Hf O Hf O O Hf O Hf O O Hf O O O O O O O Hf Hf O O Ce Al O O Ce O Ce Al Ce Al O O O O O Ce Al O O O O O Al O O Ce O O O O Al", "tags": "101011000000111100101101001100010011001110100001010111001011010010110110211222221212112212212221212111111112222111222112211211122212121221211211111111111111111111111111111111111", "positions_angstrom": [[2.383, 5.723, 9.853], [6.463, 9.793, 5.108], [9.716, 10.148, 9.879], [7.145, 3.904, 5.489], [7.96, 5.618, 12.135], [9.273, 0.831, 8.858], [5.062, 9.721, 5.946], [4.737, 3.018, 6.032], [2.286, 0.317, 6.025], [1.471, 7.931, 7.294], [6.609, 5.971, 8.381], [3.157, 4.156, 7.762], [3.229, 1.795, 17.104], [8.916, 4.338, 11.645], [3.187, 8.237, 10.727], [4.055, 4.329, 14.168], [5.326, 6.929, 8.007], [5.747, 4.28, 6.224], [8.213, 2.939, 11.941], [3.699, 2.698, 7.222], [1.962, 7.269, 10.194], [9.265, 0.141, 16.414], [3.79, 0.089, 5.39], [5.426, 3.933, 13.462], [8.681, 3.822, 6.057], [6.807, 9.943, 8.375], [1.326, 8.005, 8.907], [1.859, 9.936, 12.208], [4.597, 8.189, 5.836], [6.177, 4.528, 7.774], [0.676, 4.201, 8.4], [3.752, 1.854, 9.852], [8.748, 3.639, 7.676], [8.982, 10.395, 5.169], [10.346, 4.533, 12.34], [6.653, 5.94, 9.956], [1.889, 9.407, 6.737], [8.011, 6.479, 7.66], [9.825, 2.189, 9.56], [7.646, 0.833, 8.691], [2.179, 4.312, 9.044], [4.516, 2.015, 8.44], [4.963, 1.975, 10.906], [9.978, 0.842, 7.385], [9.97, 1.032, 5.769], [5.452, 10.163, 7.485], [8.366, 7.775, 5.346], [2.615, 3.037, 9.997], [2.732, 6.909, 7.042], [0.767, 7.253, 11.318], [0.962, 0.732, 5.161], [4.56, 10.204, 12.131], [3.094, 0.378, 10.074], [3.17, 9.784, 11.292], [9.45, 2.54, 5.41], [2.49, 1.681, 6.899], [5.03, 6.154, 16.766], [7.912, 9.303, 5.687], [4.988, 7.598, 15.93], [6.724, 0.389, 18.484], [9.066, 6.73, 6.401], [6.46, 5.973, 11.531], [4.341, 6.862, 6.697], [4.889, 5.607, 5.792], [5.425, 1.136, 12.188], [9.337, 5.275, 5.719], [9.734, 3.669, 8.928], [6.582, 9.252, 9.822], [0.046, 7.358, 6.731], [3.376, 6.936, 18.754], [9.12, 4.629, 10.057], [7.828, 9.237, 7.321], [9.378, 9.309, 23.284], [9.125, 5.948, 21.16], [-0.076, 3.811, 19.844], [-0.009, 0.559, 23.005], [6.709, 7.558, 24.375], [5.558, 2.309, 24.814], [4.119, 2.307, 23.295], [2.75, 9.3, 24.757], [10.396, 2.341, 17.823], [0.306, 5.809, 24.82], [1.81, 6.133, 13.683], [5.559, 5.812, 24.814], [1.552, 0.307, 19.307], [6.704, 2.639, 20.035], [6.71, 4.059, 24.38], [2.749, 5.804, 24.768], [6.742, 7.24, 18.55], [-0.009, 4.057, 23.008], [9.375, 2.309, 23.287], [-0.077, 7.62, 20.604], [2.713, 0.557, 22.809], [5.238, 4.057, 22.998], [2.75, 2.299, 24.773], [9.496, 9.19, 21.295], [9.377, 5.809, 23.283], [4.233, 2.334, 21.219], [0.306, 2.306, 24.824], [7.816, 5.67, 16.012], [5.136, 4.166, 18.414], [8.396, 2.27, 14.656], [4.107, 8.734, 16.653], [6.736, 5.401, 17.674], [3.048, 7.431, 20.612], [9.771, 4.02, 16.035], [5.901, 2.091, 17.913], [5.24, 7.555, 22.989], [4.121, 5.805, 23.294], [2.716, 7.545, 22.809], [7.997, 2.313, 24.752], [7.445, 7.359, 20.435], [2.091, 0.758, 16.57], [6.827, 9.206, 20.657], [1.458, 7.554, 24.394], [1.456, 4.054, 24.4], [7.966, 4.059, 22.795], [9.834, 6.807, 13.815], [3.159, 5.17, 17.707], [7.966, 0.563, 22.795], [6.707, 0.56, 24.378], [6.674, 5.316, 20.443], [0.035, 1.554, 19.638], [7.997, 9.31, 24.745], [1.561, 4.168, 20.972], [9.046, 2.141, 21.113], [7.583, 0.531, 20.448], [2.714, 4.047, 22.816], [0.307, 9.307, 24.821], [4.123, 9.305, 23.286], [0.993, 8.32, 16.558], [1.458, 0.555, 24.396], [9.053, 7.74, 19.18], [-0.006, 7.56, 23.0], [8.342, 4.064, 20.5], [5.558, 9.309, 24.808], [7.998, 5.813, 24.747], [0.902, 5.372, 17.79], [7.968, 7.557, 22.793], [9.101, 0.221, 19.273], [4.207, 5.823, 21.245], [5.236, 0.559, 22.993], [4.962, 4.087, 20.439], [3.009, 0.796, 20.585], [2.689, 3.301, 17.051], [1.395, 6.163, 21.058], [10.306, 1.62, 15.662], [7.966, 3.855, 15.445], [5.447, 2.272, 13.331], [5.462, 4.806, 12.042], [2.355, 9.196, 17.697], [8.319, 8.735, 12.458], [8.084, 9.074, 17.485], [8.265, 1.595, 13.017], [0.41, 6.394, 15.836], [0.483, 6.104, 12.636], [4.545, 7.166, 14.443], [3.717, 9.375, 21.028], [8.52, 4.683, 18.577], [1.476, 8.382, 19.742], [1.485, 2.112, 21.06], [10.266, 9.556, 11.854], [10.125, 4.123, 17.895], [9.755, 0.655, 13.167], [3.814, 1.405, 18.68], [6.93, 0.455, 12.258], [6.498, 8.253, 15.803], [6.168, 7.476, 12.072], [6.824, 9.084, 11.542], [7.074, 3.3, 16.895], [2.582, 6.008, 16.003], [7.761, 7.16, 14.255], [4.695, 1.69, 16.405], [9.012, 7.933, 16.011], [6.767, 4.378, 14.226], [2.976, 4.214, 19.67], [3.347, 5.878, 14.399]]}, "run_times": ["melt and quench of 2 cells with the learned potential PET-MAD, 64 runs (177 atoms): 2,208 to 4,843 s each on 4 vCPUs (AMD EPYC, Intel Xeon).", "r²SCAN relaxation, 127 runs (177 atoms): 506 to 12,526 s each on 16 vCPUs (AMD EPYC, Intel Xeon).", "HSE06 single point, 4 runs (177 atoms): 598 to 713 s each on 16 vCPUs (AMD EPYC).", "r²SCAN relaxation, with no result as it passed its time limit: 21,604 s on 16 vCPUs (AMD EPYC)."]}